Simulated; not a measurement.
{"formula": "RhGe", "space_group": "Pnma", "property": "relaxed structure and ground state", "method": {"name": "LDA", "program": "dft", "in_general": "The crystal is relaxed with density functional theory in a plane-wave PAW code, using LDA, the local density approximation, with spin. DFT starts from a learned potential's guess (PET-MAD or PET-OMat) where that lies near the starting structure, and from the starting structure too where the guess goes far. A few collinear magnetic orders are tried wherever a moment survives, and the relaxation keeps the starting symmetry unless such an order lowers it. All this is at 0 K, for perfectly ordered crystals, without zero-point energy, spin–orbit coupling, a Hubbard U or long-range dispersion forces.", "caveats": ["Its PAW files were made for PBE, and in tests two programs' LDA formation energies typically differed by 0.01 eV per atom, and by 0.02 in oxides."]}, "structure": {"cell": {"a": 5.607, "b": 3.261, "c": 6.36}, "sites": [["Rh", "4c", 0.0057, 0.25, 0.2022], ["Ge", "4c", 0.1924, 0.25, 0.5649]], "relaxed_in": "LDA", "starting_structure": "a measured one from the Crystallography Open Database", "before_relaxation": {"space_group": "Pnma", "cell": {"a": 5.7, "b": 3.25, "c": 6.48}, "sites": [["Rh", "4c", 0.007, 0.25, 0.202], ["Ge", "4c", 0.191, 0.25, 0.564]]}}, "values": {"volume_Å3_per_atom": 14.54, "density_g_per_cm3": 10.03, "formation_energy_eV_per_atom": -0.587, "band_gap_eV": 0.0, "magnetic_order": "none"}, "measured": ["Measured at an unlisted temperature: a = 5.700 Å, b = 3.250 Å and c = 6.480 Å (Wyckoff, Crystal Structures, volume 1, 1963; COD 9008941). The relaxed volume is 3.1% smaller. In the measured cell, the relaxed fractional coordinates put every atom within 0.01 Å of its measured place."], "notes_on_the_results": {"notes": ["Relaxed RhGe: space group Pnma, 8 atoms in the primitive cell, 14.54 Å³ per atom, 10.03 g/cm³", "Neighbours: Rh has 6 Ge at 2.44 to 2.53 Å and 4 Rh (2 at 2.87 and 2 at 3.05 Å). Ge has 6 Rh at 2.44 to 2.53 Å and 2 Ge at 2.83 Å.", "Formation energy: −0.587 eV per atom, from fcc Rh (space group Fm-3m) and Ge (space group Fd-3m).", "Magnetism: no moments. No lower state came from starting with parallel spins.", "Band gap (LDA): none, so it is a metal. The density of states at the Fermi level, averaged over about 0.1 eV, is 0.48 per eV per atom."]}, "run_times": {"this_calculation": ["LDA single point, 5 runs (8 atoms): from 7 s (280 k-points, spin-polarised, light settings) to 18 s (756 k-points) on 4 vCPUs, summing to 52 s.", "LDA relaxation (8 atoms, 320 k-points, 7 steps): 35 s on 4 vCPUs (Intel Xeon).", "LDA single point with band energies (8 atoms, 400 k-points, bands at 325 k-points): 31 s on 4 vCPUs (Intel Xeon).", "Together these used 7.9 vCPU-minutes."]}}